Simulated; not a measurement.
{"step": "O2* → 2 O*", "covered_by": "chd*, 2 in the cell, or 1.2 a nm²", "abbreviations": {"chd": "1,3-cyclohexadiene, C6H8"}, "face": "Ru(10-15)", "about": "Part of a network of reactions for the thermal atomic layer deposition of Ru on itself. The slab was cut from the crystal at rev-vdW-DF2's lattice (a = 2.711, c = 4.276 Å), and is 7.2 Å thick, with its lowest 50% of atoms held. It has narrow (0001) terraces, between steps of both close-packed sorts. In rev-vdW-DF2's tests of this slab with Cl, CO and an adatom, a finer k-mesh than the energies' moved an energy of adsorption by up to 0.01 eV (0.6%), a wider cell (where the site was the same) by 0.01 eV (0.6%), and more held layers by 0.13 eV (7.0%), where the percentages are of those energies' mean size.", "method": "Plane-wave PAW DFT in our DFT code. rev-vdW-DF2 made the structures and vibrations, from starts that learned potentials proposed, and r²SCAN+rVV10, optB88-vdW and RPBE are single points on those structures. optB88-vdW is close kin to rev-vdW-DF2, so their agreement shows little. RPBE has no dispersion, so it binds large fragments too weakly, to the slab and to each other. A star marks what is adsorbed. Energies are electronic, with no zero-point energy unless they say so. PET-MAD ran with D3 dispersion. The slab is Ru100, with its lowest 50 atoms held, in a cell of 1.69 nm² by 25 Å, with a dipole correction. Its k-mesh is 2×2 shifted for structures and 2×2 shifted for energies, which are extrapolated from a Gaussian smearing of 0.2 eV. Each energy had a search for lower electronic states. rev-vdW-DF2's also tested for a magnet, and the other methods have spin only where it found one. In a bond or a structure the slab's atoms are marked (s) and the layer's (l), and z is from the slab's highest atom under the layer alone. Atoms count as bonded within 1.22 times the sum of their covalent radii plus 0.1 Å, and hollows of different stacking aren't told apart. Wavenumbers are with the slab held still, so by the reduced mass the stretch of a bond to one of its atoms is too low, by up to about half where that atom is much the lighter. The layer is held still too, so the stretch of a heavy atom's bond to one of its light atoms can be several times too low. The layer's copies are spectators, and whatever the equation names is added to them. Every structure has that same count, which stay whole on the slab but are arranged anew, and its energy is taken against the layer alone, as its own search arranged it, which needn't be the lowest way. What is added can squeeze the spectators into the rest of a small cell, which can cost more than on a wide face at this coverage. Only a metal atom that is added, bare or in a complex, may bond to spectators, and not if one of its ligands is their like. Any other bond to one counts as another species, and so as another step. Whether such a layer would form, or last at a process's temperature, isn't tested here. Each reactant and product is at its lowest found, in a cell of its own with the whole layer. But O2* was sought by landing the free molecule, so a lower form may lie behind a barrier. A path may pass through such a form, and the values still count from the given one.", "the_layer_alone_in_rev-vdW-DF2": {"copies_by_their_bonds": {"C to 1 Ru (×4)": 2}}, "search": "The learned potential PET-MAD began 18 scans and 40 guesses with the bonds half made, tried tops in 64 further arrangements of the spectators, and refined the lowest. DFT tried 4 of its lowest paths, and a lower one may exist. Moves between sites, of the spectators too, are taken to be faster than the step.", "known_errors": ["Against 15 barriers of small molecules on Ru, Rh, Ir and NiAl, derived from measurements (three are those of functionals that match molecular beams, one of them RPBE), the mean absolute error was 0.41 eV (46% of the mean size) in rev-vdW-DF2, 0.50 (55%) in r²SCAN+rVV10, 0.35 (39%) in optB88-vdW and 0.16 (18%) in RPBE. On average rev-vdW-DF2 put the 7 from the gas 0.56 eV (77%) too low, the 5 splittings on the surface 0.29 eV (31%) too low and the 3 recombinations 0.28 eV (22%) too high. In rev-vdW-DF2, 29 differences between them of over 0.2 eV (0.87 on average) were 58% off, and 86% had the right sign. So rev-vdW-DF2 missed our pass mark (0.2 eV and 25%, with differences under 50% off and 85% right in sign). RPBE met it. Trends between faces are barely tested. No measured case had a halogen, a precursor or a large ligand, or was on Mo or a silicide.", "That check is of clean faces. Among spectators only two values were checked, water's binding among O on Ru and CO's barrier to burning among O on Rh (with 0.44 of a layer, against the measured 0.5), and the mean absolute error was 0.18 eV (20% of the mean size) in rev-vdW-DF2, 0.33 (37%) in r²SCAN+rVV10, 0.18 (21%) in optB88-vdW and 0.27 (30%) in RPBE. These are too few for a pass.", "A lower arrangement may exist. A fragment that is no step's reactant has seldom had such a start.", "Of 161 random states and tops on covered faces, a search twice as long from another seed found one lower by over 0.1 eV for 29 (18%), by 1.12 eV at most, and only a higher one for 25. It found one for 1 of the 2 that had none.", "In 14 random cases with no spin in the narrower cells, VASP's r²SCAN+rVV10 gave the saddles' heights over their two ends within 0.008 eV of this program's on average (1.0% of their mean size), and 0.04 eV at worst."], "outcome": "On the lowest proposed path DFT found no saddle, and its start relaxed straight to the products. The top is no stationary point: DFT relaxed it with its reacting coordinates held where PET-MAD's path was highest, and with springs on any other bond within the adsorbate that was about to part.", "reaction_energy_eV": {"covered": {"rev-vdW-DF2": -3.8, "r²SCAN+rVV10": -4.04, "optB88-vdW": -3.86, "RPBE": -3.8, "range": "0.24 eV, 6% of their mean size (0.24 eV without RPBE)", "signs": "agree"}, "clean": {"rev-vdW-DF2": -3.57, "r²SCAN+rVV10": -3.83, "optB88-vdW": -3.57, "RPBE": -3.41}}, "in_rev-vdW-DF2": {"apart": {"O2*": "O to 1 Ru (×2)", "O*": "O to 2 Ru"}, "along_the_path": {"top": {"eV_against_the_top_on_the_structures_mesh": 0.0, "parting_O1–O2_Å": 1.51, "bonded": "O to 1 Ru (×2)"}, "after": {"eV_against_the_top_on_the_structures_mesh": -1.62, "parting_O1–O2_Å": 3.11, "bonded": "O to 1 Ru (×2)"}}, "at_the_top": {"bonds_to_the_slab_Å": {"O1–Ru(s)": [1.88], "O2–Ru(s)": [1.88]}, "own_bonds_Å": {"O1–O2": 1.51}, "bader_charge_e": -0.89, "bader_charges_e": {"O1": -0.45, "O2": -0.44}, "work_function_eV": {"the_layer_alone": 4.21, "with_it": 4.46}, "wavenumbers_cm-1": "301i 107 222 246 529 542", "to_the_nearest_spectators_Å": ["O1–H(l) 2.73", "O1–H(l) 4.38"], "structure_Å": "O1 0.00 0.00 1.82; O2 -0.73 1.32 1.82; Ru(s) 0.65 -0.36 0.09; Ru(s) -0.68 2.05 0.10; H(l) -2.34 -1.15 2.64; H(l) 3.93 1.93 2.05"}}, "notes": ["Some of the clean face's values are from a cell of another width.", "Where a top lies below the reactants or the products, the barrier is only the rise to the higher of those."], "doubts": ["The barrier to getting through the layer from the gas has no estimate here, and may be what limits this step.", "Some of these results are doubtful; see the notes after them."], "notes_on_the_results": {"doubts": ["In rev-vdW-DF2 2 of 4 starts of O2* didn't stay as they were. The lowest of those became 2 O*, 3.82 eV below the given state, which may be short-lived.", "On PET-MAD 17 of 56 starts of O2* broke up, so it may split where it reaches the slab, as most of those starts put it in a ready hole in the layer. Its state is only the lowest that stayed whole.", "In rev-vdW-DF2 2 of 3 starts of O2* on the clean face didn't stay as they were. The lowest of those became 2 O*, 2.82 eV below the given state, which may be short-lived.", "On PET-MAD 13 of 40 starts of O2* on the clean face broke up, so it may split as it lands. Its state is only the lowest that stayed whole.", "Another path has a saddle in rev-vdW-DF2, at +0.65 eV from this top."]}, "run_times": ["a search for a fragment's layers with the learned potential PET-MAD (198 atoms): 7,000 s on 16 vCPUs (AMD EPYC).", "anneals by molecular dynamics, and relaxations with a learned potential, and not DFT (128 atoms): 88 s on one shared H100.", "relaxations with a learned potential, and not DFT (128 atoms): 2 s on one shared H100.", "rev-vdW-DF2 relaxation of a slab in our DFT code, 4 runs (128 atoms): 254 to 761 s each on 16 vCPUs (AMD EPYC).", "rev-vdW-DF2 single point on a slab in our DFT code, with a search for lower electronic states, 3 runs (128 to 130 atoms): 129 to 659 s each on 16 vCPUs (AMD EPYC, Intel Xeon).", "a search for a fragment's poses with the learned potential PET-MAD (102 atoms): 340 s on 16 vCPUs (AMD EPYC).", "a search for a step's saddles with the learned potential PET-MAD, 2 runs (102 to 130 atoms): 1,234 to 2,033 s each on 16 vCPUs (AMD EPYC, Intel Xeon).", "a search for a fragment's poses among spectators with the learned potential PET-MAD (130 atoms): 552 s on 16 vCPUs (AMD EPYC).", "rev-vdW-DF2 search for a saddle and its ends in our DFT code, with the learned potential PET-MAD choosing the steps (130 atoms): 3,197 s on 16 vCPUs (AMD EPYC).", "r²SCAN+rVV10 single point on a slab in our DFT code, with a search for lower electronic states, 2 runs (128 to 130 atoms): 284 to 286 s each on 16 vCPUs (AMD EPYC).", "optB88-vdW single point on a slab in our DFT code, with a search for lower electronic states, 2 runs (128 to 130 atoms): 104 to 548 s each on 16 vCPUs (AMD EPYC, Intel Xeon).", "RPBE single point on a slab in our DFT code, with a search for lower electronic states, 2 runs (128 to 130 atoms): 57 to 68 s each on 16 vCPUs (AMD EPYC).", "rev-vdW-DF2 force constants of an adsorbate by finite differences in our DFT code (130 atoms): 1,372 s on 16 vCPUs (Intel Xeon)."]}